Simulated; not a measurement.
{"formula": "Na3FeIn2O6", "space_group": "C2/m", "property": "magnetocrystalline anisotropy and orbital moments", "method": {"name": "r²SCAN with spin–orbit coupling, in the projected form, by second variation", "program": "dft", "known_error": "On insulators with first-row d³ or high-spin d⁵ ions in our tests, it missed the measured anisotropy by up to 0.35 meV per magnetic atom. On eight of those in the DFT code, second variation missed by up to 0.13 meV, which was half of that crystal's measured value, and gave the wrong sign for one with a tiny anisotropy. r²SCAN has no unique form for spins that can tilt. On 60 random magnets with small cells, in the DFT code but with older PAW data and coarser k-meshes, the spin–orbit part in its multicollinear form, which we trust less, differed from the projected form's by a median of 21%, and had the other sign for 6. In the projected form, second variation came within 10% of self-consistent runs for 56 of the 58 of those that had both."}, "notes": ["These values belong to the calculated collinear order, which may well not be the real one, and another order would have others.", "The anisotropy is for 0 K, and includes the dipolar energy. We haven't tested the orbital moments against measurements.", "An element's sites are numbered as they come in the structure.", "The remaining notes are on the crystal's structure and ground state.", "In our tests on oxides, the gap in r²SCAN with a U missed measured ones by 0.5 eV on average, and was about as often too wide as too narrow.", "r²SCAN+U can choose the wrong magnetic order, or give one to a crystal that really has none."], "caution": "Some of these results are doubtful; see the notes after them.", "values": {"anisotropy_constant_MJ_per_m3": 0.031, "anisotropy_energy_meV_per_magnetic_atom": 0.028, "easy_axis": "[1 0.90 −0.18]", "hard_axis": "[1 −0.24 0.77]", "direction_is_clear_of_the_known_error": false, "orbital_moments_μB": {"spins along [1 0.90 −0.18]": {"Fe": 0.016}, "spins along [1 −1 −3]": {"Fe": 0.016}}}, "structure": {"cell": {"a": 5.499, "b": 9.527, "c": 5.71, "beta": 108.72}, "sites": [["Na", "2a", 0, 0, 0], ["Na", "4g", 0, 0.3357, 0], ["Fe", "2d", 0, 0.5, 0.5], ["In", "4h", 0, 0.1668, 0.5], ["O", "4i", 0.2516, 0, 0.7082], ["O", "8j", 0.2292, 0.3408, 0.7106]], "relaxed_in": "r²SCAN+U (U = 2.5 eV on Fe)", "starting_structure": "a calculated one from the Alexandria database"}, "ground_state": {"method": "r²SCAN+U", "program": "dft", "energy_above_hull_meV_per_atom": 18, "magnetic_order": "antiferromagnetic"}, "notes_on_the_results": {"notes": ["In the calculated order, spins are opposed in 2/3 of the Fe–Fe pairs at 5.50 Å and in none at 5.71 Å. The real crystal's pattern can be another.", "Spin–orbit coupling is added to the collinear state by second variation. In r²SCAN the spin moments within atomic spheres are Fe ±3.98, O1 ±0.10, O2 ±0.11 μB. This calculation leaves out the U, so its moments and gap differ from the ground state's. Without spin–orbit coupling, and on a rough k-mesh, the gap is about 1.9 eV.", "The easiest direction comes out as [1 0.90 −0.18]. Spins along [1 −1 −3] cost 0.0278 meV per magnetic atom more, and along [1 −0.24 0.77], the hardest, 0.0543. The barrier between the first two is K = 0.0315 MJ/m³. K is less than semilocal functionals usually miss by in an insulator, so which direction is easier isn't settled. The order has less symmetry than the crystal, and this is for the domain whose spins are reversed by the shortest step along [1 −1 0] and kept by that along [110].", "In meV per magnetic atom, the energy along [1 −1 −3] less that along [1 0.90 −0.18] is made of +0.0149 from spin–orbit coupling in second variation and +0.0130 from the dipolar fields between the atoms (without a sample's shape). Half the change in each element's spin–orbit energy is Na +0.0000, Fe +0.0124, In +0.0031, O −0.0001. That splits what two elements cause together equally between them, and would add up to the first part if second order were exact.", "Orbital moments are means over a site's atoms, projected on orthogonalised (Löwdin) atomic orbitals, in second variation, and positive where parallel to the atom's spin.", "The dipolar part is summed over the spin density of the run without spin–orbit coupling. It leaves out each atom's field on itself, taking an atom to be all the points that lie nearest to it. With touching spheres as the atoms, it would be +0.0114 meV per magnetic atom, in place of +0.0130.", "In its projected form, r²SCAN sees the spin density only along the direction that is being tested, so a tilt of the spins away from that direction has no exchange field.", "The finest k-mesh has 320 points, with a smearing of 0.05 eV. The directions are compared by their free energies at that smearing. The PAW data and the cutoff, of 594 eV, are the defaults of the DFT code."]}, "run_times": {"this_property": ["r²SCAN single point (24 atoms, 40 k-points, spin-polarised): 2.2 min on 4 vCPUs (Intel Xeon).", "NumPy and SciPy, dipolar sum over the spin density: 47 s on 4 vCPUs (Intel Xeon).", "r²SCAN single point with force-theorem magnetic anisotropy, continued from the converged state, 2 runs (24 atoms, 40 k-points, spin-polarised): 5.0 min and 18 min (320-point k-mesh for the non-self-consistent bands) on 4 vCPUs (Intel Xeon).", "Together these used 1.7 vCPU-hours."]}}